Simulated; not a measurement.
{"formula": "(NH4)2VOF4", "space_group": "Pna2_1", "property": "infrared spectrum", "method": {"name": "r²SCAN+U+rVV10 (U = 1 eV on V), from the harmonic vibrations at Γ and the Born charges, with those charges from Berry phases, and with the electronic permittivity in HSE06", "program": "dft", "known_error": "In our tests of r²SCAN on 200 measured infrared and Raman lines of 41 crystals, half of the frequencies were within 1.6% and nine in ten within 7%, soft ones worst, but no intensity was compared with a measurement; none of those tests was on a magnet."}, "notes": ["In our tests HSE06's electronic permittivity was 5% below the measured one in MnO, and 7 to 25% below PBEsol+U's in four oxides.", "By symmetry, the optical modes are 48A2, seen in Raman spectra alone; and 47A1 + 47B1 + 47B2, seen in both Raman and infrared spectra.", "Only a few kinds of bond are examined in naming a mode's motion, so it may also stretch others.", "The lines are at their harmonic, transverse frequencies. Stability away from Γ wasn't calculated. Intensities are areas, averaged over directions and for a mole of the formula as it's written. A relative one has the largest as 100, and is null where symmetry forbids the line. Brackets give the direction of the field that is absorbed. Only the main shares of the kinetic energy are given.", "Harmonic stretches of bonds to H lie several per cent above the real ones.", "The remaining notes are on the crystal's structure and ground state.", "r²SCAN+U+rVV10 can choose the wrong magnetic order, or give one to a crystal that really has none.", "A U can give moments to a compound with one d electron that really has none, as it does the metal SrVO₃, and VO₂, whose ions really pair."], "caution": "Some of these results are doubtful; see the notes after them.", "structure": {"cell": {"a": 7.562, "b": 11.701, "c": 5.7}, "sites": [["N", "4a", 0.0079, 0.233, 0], ["N", "4a", 0.1599, 0.4103, 0.4927], ["H", "4a", 0.0259, 0.7784, 0.6734], ["H", "4a", 0.0384, 0.1555, 0.9281], ["H", "4a", 0.0483, 0.3685, 0.5475], ["H", "4a", 0.092, 0.7282, 0.4069], ["H", "4a", 0.1138, 0.2876, -0.0068], ["H", "4a", 0.1531, 0.4236, 0.3149], ["H", "4a", 0.1735, 0.488, 0.5783], ["H", "4a", 0.2286, 0.8621, 1.0232], ["V", "4a", 0.1683, 0.0709, 0.5145], ["O", "4a", 0.2006, 0.6333, 0.1984], ["F", "4a", -0.0028, 0.1898, 0.4701], ["F", "4a", 0.0055, 1.0112, 0.7554], ["F", "4a", 0.2118, 0.6107, 0.7331], ["F", "4a", 0.221, 0.4229, 1.0037]], "relaxed_in": "r²SCAN+U+rVV10 (U = 1 eV on V)", "starting_structure": "a calculated one from the Materials Project"}, "values": {"infrared_active_lines": 141, "strongest_line_cm-1": 3282, "its_intensity_km_per_mol": 1012, "total_intensity_km_per_mol": 10644, "highest_polar_longitudinal_frequency_cm-1": 3460, "lines": [{"frequency_cm-1": 15, "symmetry": "A2", "relative_intensity": null, "raman_active": true, "kinetic_energy": "F 45%, V 17%, O 16%"}, {"frequency_cm-1": 61, "symmetry": "B2 (∥ b)", "relative_intensity": 0, "raman_active": true, "kinetic_energy": "F 39%, V 25%, O 17%"}, {"frequency_cm-1": 67, "symmetry": "A2", "relative_intensity": null, "raman_active": true, "kinetic_energy": "F 58%, V 25%"}, {"frequency_cm-1": 74, "symmetry": "A1 (∥ c)", "relative_intensity": 0, "raman_active": true, "kinetic_energy": "F 39%, O 23%, V 21%"}, {"frequency_cm-1": 78, "symmetry": "A2", "relative_intensity": null, "raman_active": true, "kinetic_energy": "F 75%, O 18%"}, {"frequency_cm-1": 79, "symmetry": "B1 (∥ a)", "relative_intensity": 0, "raman_active": true, "kinetic_energy": "F 72%"}, {"frequency_cm-1": 81, "symmetry": "A1 (∥ c)", "relative_intensity": 0, "raman_active": true, "kinetic_energy": "F 82%"}, {"frequency_cm-1": 90, "symmetry": "B2 (∥ b)", "relative_intensity": 0, "raman_active": true, "kinetic_energy": "F 77%"}, {"frequency_cm-1": 98, "symmetry": "B1 (∥ a)", "relative_intensity": 0, "raman_active": true, "kinetic_energy": "F 40%, V 27%"}, {"frequency_cm-1": 103, "symmetry": "A1 (∥ c)", "relative_intensity": 0, "raman_active": true, "kinetic_energy": "F 79%"}, {"frequency_cm-1": 104, "symmetry": "A2", "relative_intensity": null, "raman_active": true, "kinetic_energy": "F 42%, N 21%, V 16%"}, {"frequency_cm-1": 107, "symmetry": "B1 (∥ a)", "relative_intensity": 0, "raman_active": true, "kinetic_energy": "F 45%, V 29%"}, {"frequency_cm-1": 108, "symmetry": "B2 (∥ b)", "relative_intensity": 1, "raman_active": true, "kinetic_energy": "F 37%, V 25%, N 17%"}, {"frequency_cm-1": 125, "symmetry": "A1 (∥ c)", "relative_intensity": 0, "raman_active": true, "kinetic_energy": "F 41%, V 26%"}, {"frequency_cm-1": 126, "symmetry": "B2 (∥ b)", "relative_intensity": 3, "raman_active": true, "kinetic_energy": "F 65%"}, {"frequency_cm-1": 130, "symmetry": "A2", "relative_intensity": null, "raman_active": true, "kinetic_energy": "F 53%, V 21%"}, {"frequency_cm-1": 131, "symmetry": "B1 (∥ a)", "relative_intensity": 0, "raman_active": true, "kinetic_energy": "F 63%, N 16%"}, {"frequency_cm-1": 145, "symmetry": "A1 (∥ c)", "relative_intensity": 0, "raman_active": true, "kinetic_energy": "F 41%, N 32%"}, {"frequency_cm-1": 155, "symmetry": "B1 (∥ a)", "relative_intensity": 0, "raman_active": true, "kinetic_energy": "N 46%, H 21%, F 18%", "motion": "shifts NH₄ groups"}, {"frequency_cm-1": 158, "symmetry": "A1 (∥ c)", "relative_intensity": 2, "raman_active": true, "kinetic_energy": "H 32%, N 27%, F 27%"}, {"frequency_cm-1": 158, "symmetry": "B2 (∥ b)", "relative_intensity": 3, "raman_active": true, "kinetic_energy": "F 46%, N 23%, O 19%"}, {"frequency_cm-1": 159, "symmetry": "B1 (∥ a)", "relative_intensity": 6, "raman_active": true, "kinetic_energy": "F 53%, N 23%"}, {"frequency_cm-1": 162, "symmetry": "A2", "relative_intensity": null, "raman_active": true, "kinetic_energy": "F 43%, N 22%, O 22%"}, {"frequency_cm-1": 167, "symmetry": "A1 (∥ c)", "relative_intensity": 0, "raman_active": true, "kinetic_energy": "N 59%, F 21%, H 18%", "motion": "shifts NH₄ groups"}, {"frequency_cm-1": 167, "symmetry": "A2", "relative_intensity": null, "raman_active": true, "kinetic_energy": "F 59%, N 17%"}, {"frequency_cm-1": 170, "symmetry": "B2 (∥ b)", "relative_intensity": 0, "raman_active": true, "kinetic_energy": "N 39%, H 36%, F 17%"}, {"frequency_cm-1": 171, "symmetry": "B2 (∥ b)", "relative_intensity": 0, "raman_active": true, "kinetic_energy": "F 46%, N 30%"}, {"frequency_cm-1": 175, "symmetry": "B1 (∥ a)", "relative_intensity": 1, "raman_active": true, "kinetic_energy": "F 47%, N 24%, H 17%"}, {"frequency_cm-1": 182, "symmetry": "B1 (∥ a)", "relative_intensity": 6, "raman_active": true, "kinetic_energy": "F 45%, O 20%, H 18%"}, {"frequency_cm-1": 183, "symmetry": "A1 (∥ c)", "relative_intensity": 15, "raman_active": true, "kinetic_energy": "F 36%, N 31%, H 16%"}, {"frequency_cm-1": 185, "symmetry": "A2", "relative_intensity": null, "raman_active": true, "kinetic_energy": "F 59%, N 26%"}, {"frequency_cm-1": 187, "symmetry": "B1 (∥ a)", "relative_intensity": 3, "raman_active": true, "kinetic_energy": "N 62%, H 20%", "motion": "shifts NH₄ groups"}, {"frequency_cm-1": 196, "symmetry": "B2 (∥ b)", "relative_intensity": 5, "raman_active": true, "kinetic_energy": "F 52%, N 26%"}, {"frequency_cm-1": 197, "symmetry": "A2", "relative_intensity": null, "raman_active": true, "kinetic_energy": "N 42%, F 26%, H 22%"}, {"frequency_cm-1": 198, "symmetry": "B2 (∥ b)", "relative_intensity": 0, "raman_active": true, "kinetic_energy": "N 39%, F 28%"}, {"frequency_cm-1": 201, "symmetry": "A1 (∥ c)", "relative_intensity": 0, "raman_active": true, "kinetic_energy": "F 46%, H 23%, N 22%"}, {"frequency_cm-1": 203, "symmetry": "A2", "relative_intensity": null, "raman_active": true, "kinetic_energy": "N 55%, H 19%, F 18%", "motion": "shifts NH₄ groups"}, {"frequency_cm-1": 210, "symmetry": "A2", "relative_intensity": null, "raman_active": true, "kinetic_energy": "F 39%, N 27%, O 17%"}, {"frequency_cm-1": 210, "symmetry": "B1 (∥ a)", "relative_intensity": 2, "raman_active": true, "kinetic_energy": "N 57%, H 25%", "motion": "shifts NH₄ groups"}, {"frequency_cm-1": 210, "symmetry": "B2 (∥ b)", "relative_intensity": 7, "raman_active": true, "kinetic_energy": "N 43%, F 32%, H 19%"}, {"frequency_cm-1": 217, "symmetry": "A1 (∥ c)", "relative_intensity": 5, "raman_active": true, "kinetic_energy": "N 50%, F 26%, H 15%", "motion": "shifts NH₄ groups"}, {"frequency_cm-1": 220, "symmetry": "A1 (∥ c)", "relative_intensity": 0, "raman_active": true, "kinetic_energy": "F 40%, N 35%"}, {"frequency_cm-1": 221, "symmetry": "B1 (∥ a)", "relative_intensity": 4, "raman_active": true, "kinetic_energy": "H 34%, N 33%, F 22%"}, {"frequency_cm-1": 225, "symmetry": "A2", "relative_intensity": null, "raman_active": true, "kinetic_energy": "N 34%, F 28%, H 23%"}, {"frequency_cm-1": 227, "symmetry": "A2", "relative_intensity": null, "raman_active": true, "kinetic_energy": "F 62%"}, {"frequency_cm-1": 228, "symmetry": "A1 (∥ c)", "relative_intensity": 12, "raman_active": true, "kinetic_energy": "F 54%, N 26%, H 16%"}, {"frequency_cm-1": 231, "symmetry": "B2 (∥ b)", "relative_intensity": 6, "raman_active": true, "kinetic_energy": "N 52%, F 23%, H 18%", "motion": "shifts NH₄ groups"}, {"frequency_cm-1": 231, "symmetry": "B2 (∥ b)", "relative_intensity": 7, "raman_active": true, "kinetic_energy": "N 41%, F 41%"}, {"frequency_cm-1": 234, "symmetry": "A1 (∥ c)", "relative_intensity": 0, "raman_active": true, "kinetic_energy": "F 45%, N 30%, H 18%"}, {"frequency_cm-1": 242, "symmetry": "B1 (∥ a)", "relative_intensity": 3, "raman_active": true, "kinetic_energy": "F 48%, N 29%, H 18%"}, {"frequency_cm-1": 245, "symmetry": "A2", "relative_intensity": null, "raman_active": true, "kinetic_energy": "N 39%, F 30%"}, {"frequency_cm-1": 249, "symmetry": "A1 (∥ c)", "relative_intensity": 0, "raman_active": true, "kinetic_energy": "F 40%, N 24%, V 20%"}, {"frequency_cm-1": 251, "symmetry": "B1 (∥ a)", "relative_intensity": 0, "raman_active": true, "kinetic_energy": "N 43%, F 31%, H 19%"}, {"frequency_cm-1": 255, "symmetry": "A1 (∥ c)", "relative_intensity": 7, "raman_active": true, "kinetic_energy": "F 28%, N 25%, H 25%"}, {"frequency_cm-1": 256, "symmetry": "A2", "relative_intensity": null, "raman_active": true, "kinetic_energy": "N 38%, F 38%"}, {"frequency_cm-1": 260, "symmetry": "B1 (∥ a)", "relative_intensity": 10, "raman_active": true, "kinetic_energy": "F 46%, H 30%"}, {"frequency_cm-1": 263, "symmetry": "A1 (∥ c)", "relative_intensity": 4, "raman_active": true, "kinetic_energy": "F 39%, H 33%, N 22%"}, {"frequency_cm-1": 265, "symmetry": "B2 (∥ b)", "relative_intensity": 2, "raman_active": true, "kinetic_energy": "F 37%, N 33%, H 22%"}, {"frequency_cm-1": 268, "symmetry": "B2 (∥ b)", "relative_intensity": 0, "raman_active": true, "kinetic_energy": "F 51%, H 21%"}, {"frequency_cm-1": 272, "symmetry": "B1 (∥ a)", "relative_intensity": 3, "raman_active": true, "kinetic_energy": "F 49%, H 40%"}, {"frequency_cm-1": 274, "symmetry": "A2", "relative_intensity": null, "raman_active": true, "kinetic_energy": "H 52%, F 29%, N 17%"}, {"frequency_cm-1": 275, "symmetry": "B2 (∥ b)", "relative_intensity": 0, "raman_active": true, "kinetic_energy": "F 37%, H 35%"}, {"frequency_cm-1": 277, "symmetry": "A2", "relative_intensity": null, "raman_active": true, "kinetic_energy": "F 36%, N 28%, H 28%"}, {"frequency_cm-1": 278, "symmetry": "B1 (∥ a)", "relative_intensity": 0, "raman_active": true, "kinetic_energy": "F 35%, H 26%, N 23%"}, {"frequency_cm-1": 283, "symmetry": "A1 (∥ c)", "relative_intensity": 0, "raman_active": true, "kinetic_energy": "F 63%, H 23%"}, {"frequency_cm-1": 286, "symmetry": "B2 (∥ b)", "relative_intensity": 1, "raman_active": true, "kinetic_energy": "F 51%, H 27%"}, {"frequency_cm-1": 286, "symmetry": "A2", "relative_intensity": null, "raman_active": true, "kinetic_energy": "F 63%, N 21%"}, {"frequency_cm-1": 287, "symmetry": "B1 (∥ a)", "relative_intensity": 0, "raman_active": true, "kinetic_energy": "F 70%, O 18%"}, {"frequency_cm-1": 294, "symmetry": "B1 (∥ a)", "relative_intensity": 0, "raman_active": true, "kinetic_energy": "F 54%, H 17%"}, {"frequency_cm-1": 296, "symmetry": "B2 (∥ b)", "relative_intensity": 2, "raman_active": true, "kinetic_energy": "F 52%, H 27%"}, {"frequency_cm-1": 304, "symmetry": "A1 (∥ c)", "relative_intensity": 0, "raman_active": true, "kinetic_energy": "H 67%, F 21%", "motion": "turns NH₄ groups"}, {"frequency_cm-1": 308, "symmetry": "B2 (∥ b)", "relative_intensity": 0, "raman_active": true, "kinetic_energy": "F 45%, H 22%"}, {"frequency_cm-1": 308, "symmetry": "A2", "relative_intensity": null, "raman_active": true, "kinetic_energy": "H 73%, F 18%", "motion": "turns NH₄ groups"}, {"frequency_cm-1": 320, "symmetry": "A1 (∥ c)", "relative_intensity": 0, "raman_active": true, "kinetic_energy": "F 45%, O 35%"}, {"frequency_cm-1": 330, "symmetry": "B1 (∥ a)", "relative_intensity": 0, "raman_active": true, "kinetic_energy": "H 36%, F 35%"}, {"frequency_cm-1": 332, "symmetry": "A2", "relative_intensity": null, "raman_active": true, "kinetic_energy": "O 37%, F 36%"}, {"frequency_cm-1": 332, "symmetry": "B2 (∥ b)", "relative_intensity": 0, "raman_active": true, "kinetic_energy": "F 39%, H 29%, O 19%"}, {"frequency_cm-1": 333, "symmetry": "A1 (∥ c)", "relative_intensity": 2, "raman_active": true, "kinetic_energy": "H 32%, F 30%, O 23%"}, {"frequency_cm-1": 335, "symmetry": "B1 (∥ a)", "relative_intensity": 3, "raman_active": true, "kinetic_energy": "F 40%, H 35%, O 16%"}, {"frequency_cm-1": 349, "symmetry": "B2 (∥ b)", "relative_intensity": 1, "raman_active": true, "kinetic_energy": "O 34%, F 30%, H 17%"}, {"frequency_cm-1": 350, "symmetry": "A2", "relative_intensity": null, "raman_active": true, "kinetic_energy": "F 29%, H 27%, O 24%"}, {"frequency_cm-1": 351, "symmetry": "A1 (∥ c)", "relative_intensity": 0, "raman_active": true, "kinetic_energy": "H 68%", "motion": "turns NH₄ groups"}, {"frequency_cm-1": 364, "symmetry": "B1 (∥ a)", "relative_intensity": 0, "raman_active": true, "kinetic_energy": "H 54%, O 19%, F 17%"}, {"frequency_cm-1": 371, "symmetry": "A2", "relative_intensity": null, "raman_active": true, "kinetic_energy": "H 71%, F 15%", "motion": "turns NH₄ groups"}, {"frequency_cm-1": 373, "symmetry": "B2 (∥ b)", "relative_intensity": 0, "raman_active": true, "kinetic_energy": "H 72%, F 17%", "motion": "turns NH₄ groups"}, {"frequency_cm-1": 374, "symmetry": "A1 (∥ c)", "relative_intensity": 0, "raman_active": true, "kinetic_energy": "H 83%", "motion": "turns NH₄ groups"}, {"frequency_cm-1": 374, "symmetry": "A2", "relative_intensity": null, "raman_active": true, "kinetic_energy": "H 84%", "motion": "turns NH₄ groups"}, {"frequency_cm-1": 388, "symmetry": "B1 (∥ a)", "relative_intensity": 0, "raman_active": true, "kinetic_energy": "H 75%", "motion": "turns NH₄ groups"}, {"frequency_cm-1": 391, "symmetry": "B2 (∥ b)", "relative_intensity": 0, "raman_active": true, "kinetic_energy": "H 86%", "motion": "turns NH₄ groups"}, {"frequency_cm-1": 415, "symmetry": "B2 (∥ b)", "relative_intensity": 0, "raman_active": true, "kinetic_energy": "H 78%, F 19%", "motion": "turns NH₄ groups"}, {"frequency_cm-1": 421, "symmetry": "B1 (∥ a)", "relative_intensity": 2, "raman_active": true, "kinetic_energy": "F 49%, H 46%"}, {"frequency_cm-1": 422, "symmetry": "A2", "relative_intensity": null, "raman_active": true, "kinetic_energy": "H 82%", "motion": "turns NH₄ groups"}, {"frequency_cm-1": 424, "symmetry": "A1 (∥ c)", "relative_intensity": 0, "raman_active": true, "kinetic_energy": "H 84%", "motion": "turns NH₄ groups"}, {"frequency_cm-1": 428, "symmetry": "A1 (∥ c)", "relative_intensity": 3, "raman_active": true, "kinetic_energy": "F 93%"}, {"frequency_cm-1": 430, "symmetry": "A2", "relative_intensity": null, "raman_active": true, "kinetic_energy": "F 72%, H 22%"}, {"frequency_cm-1": 433, "symmetry": "B1 (∥ a)", "relative_intensity": 1, "raman_active": true, "kinetic_energy": "H 53%, F 46%"}, {"frequency_cm-1": 434, "symmetry": "B2 (∥ b)", "relative_intensity": 0, "raman_active": true, "kinetic_energy": "F 56%, H 41%"}, {"frequency_cm-1": 437, "symmetry": "B2 (∥ b)", "relative_intensity": 0, "raman_active": true, "kinetic_energy": "H 80%, F 18%", "motion": "turns NH₄ groups"}, {"frequency_cm-1": 439, "symmetry": "B1 (∥ a)", "relative_intensity": 0, "raman_active": true, "kinetic_energy": "H 93%", "motion": "turns NH₄ groups"}, {"frequency_cm-1": 443, "symmetry": "A2", "relative_intensity": null, "raman_active": true, "kinetic_energy": "H 83%", "motion": "turns NH₄ groups"}, {"frequency_cm-1": 449, "symmetry": "A1 (∥ c)", "relative_intensity": 0, "raman_active": true, "kinetic_energy": "H 93%", "motion": "turns NH₄ groups"}, {"frequency_cm-1": 480, "symmetry": "A1 (∥ c)", "relative_intensity": 7, "raman_active": true, "kinetic_energy": "F 65%, V 23%"}, {"frequency_cm-1": 488, "symmetry": "A2", "relative_intensity": null, "raman_active": true, "kinetic_energy": "F 66%, V 26%"}, {"frequency_cm-1": 501, "symmetry": "B2 (∥ b)", "relative_intensity": 33, "raman_active": true, "kinetic_energy": "F 57%, V 41%"}, {"frequency_cm-1": 506, "symmetry": "B1 (∥ a)", "relative_intensity": 27, "raman_active": true, "kinetic_energy": "F 57%, V 40%"}, {"frequency_cm-1": 513, "symmetry": "A1 (∥ c)", "relative_intensity": 0, "raman_active": true, "kinetic_energy": "F 50%, V 45%"}, {"frequency_cm-1": 521, "symmetry": "B2 (∥ b)", "relative_intensity": 12, "raman_active": true, "kinetic_energy": "F 53%, V 44%"}, {"frequency_cm-1": 522, "symmetry": "A1 (∥ c)", "relative_intensity": 31, "raman_active": true, "kinetic_energy": "F 72%, V 25%"}, {"frequency_cm-1": 525, "symmetry": "A2", "relative_intensity": null, "raman_active": true, "kinetic_energy": "F 72%, V 23%"}, {"frequency_cm-1": 528, "symmetry": "A2", "relative_intensity": null, "raman_active": true, "kinetic_energy": "F 53%, V 42%"}, {"frequency_cm-1": 538, "symmetry": "B1 (∥ a)", "relative_intensity": 3, "raman_active": true, "kinetic_energy": "F 72%, V 19%"}, {"frequency_cm-1": 547, "symmetry": "B2 (∥ b)", "relative_intensity": 0, "raman_active": true, "kinetic_energy": "F 83%"}, {"frequency_cm-1": 577, "symmetry": "B1 (∥ a)", "relative_intensity": 3, "raman_active": true, "kinetic_energy": "F 60%, V 35%"}, {"frequency_cm-1": 965, "symmetry": "B2 (∥ b)", "relative_intensity": 13, "raman_active": true, "kinetic_energy": "O 76%, V 22%", "motion": "stretches V–O"}, {"frequency_cm-1": 973, "symmetry": "A1 (∥ c)", "relative_intensity": 25, "raman_active": true, "kinetic_energy": "O 76%, V 23%", "motion": "stretches V–O"}, {"frequency_cm-1": 973, "symmetry": "B1 (∥ a)", "relative_intensity": 22, "raman_active": true, "kinetic_energy": "O 76%, V 23%", "motion": "stretches V–O"}, {"frequency_cm-1": 984, "symmetry": "A2", "relative_intensity": null, "raman_active": true, "kinetic_energy": "O 76%, V 23%", "motion": "stretches V–O"}, {"frequency_cm-1": 1408, "symmetry": "A1 (∥ c)", "relative_intensity": 0, "raman_active": true, "kinetic_energy": "H 87%", "motion": "bends NH₄ groups"}, {"frequency_cm-1": 1413, "symmetry": "B1 (∥ a)", "relative_intensity": 15, "raman_active": true, "kinetic_energy": "H 87%", "motion": "bends NH₄ groups"}, {"frequency_cm-1": 1416, "symmetry": "B2 (∥ b)", "relative_intensity": 2, "raman_active": true, "kinetic_energy": "H 88%", "motion": "bends NH₄ groups"}, {"frequency_cm-1": 1418, "symmetry": "A2", "relative_intensity": null, "raman_active": true, "kinetic_energy": "H 88%", "motion": "bends NH₄ groups"}, {"frequency_cm-1": 1433, "symmetry": "B1 (∥ a)", "relative_intensity": 1, "raman_active": true, "kinetic_energy": "H 87%", "motion": "bends NH₄ groups"}, {"frequency_cm-1": 1439, "symmetry": "A1 (∥ c)", "relative_intensity": 0, "raman_active": true, "kinetic_energy": "H 87%", "motion": "bends NH₄ groups"}, {"frequency_cm-1": 1442, "symmetry": "B2 (∥ b)", "relative_intensity": 15, "raman_active": true, "kinetic_energy": "H 87%", "motion": "bends NH₄ groups"}, {"frequency_cm-1": 1453, "symmetry": "A2", "relative_intensity": null, "raman_active": true, "kinetic_energy": "H 87%", "motion": "bends NH₄ groups"}, {"frequency_cm-1": 1456, "symmetry": "A2", "relative_intensity": null, "raman_active": true, "kinetic_energy": "H 87%", "motion": "bends NH₄ groups"}, {"frequency_cm-1": 1459, "symmetry": "A1 (∥ c)", "relative_intensity": 34, "raman_active": true, "kinetic_energy": "H 87%", "motion": "bends NH₄ groups"}, {"frequency_cm-1": 1462, "symmetry": "B2 (∥ b)", "relative_intensity": 7, "raman_active": true, "kinetic_energy": "H 87%", "motion": "bends NH₄ groups"}, {"frequency_cm-1": 1468, "symmetry": "B1 (∥ a)", "relative_intensity": 0, "raman_active": true, "kinetic_energy": "H 87%", "motion": "bends NH₄ groups"}, {"frequency_cm-1": 1480, "symmetry": "B2 (∥ b)", "relative_intensity": 7, "raman_active": true, "kinetic_energy": "H 87%", "motion": "bends NH₄ groups"}, {"frequency_cm-1": 1481, "symmetry": "A2", "relative_intensity": null, "raman_active": true, "kinetic_energy": "H 87%", "motion": "bends NH₄ groups"}, {"frequency_cm-1": 1487, "symmetry": "B1 (∥ a)", "relative_intensity": 2, "raman_active": true, "kinetic_energy": "H 88%", "motion": "bends NH₄ groups"}, {"frequency_cm-1": 1487, "symmetry": "A1 (∥ c)", "relative_intensity": 7, "raman_active": true, "kinetic_energy": "H 87%", "motion": "bends NH₄ groups"}, {"frequency_cm-1": 1491, "symmetry": "B2 (∥ b)", "relative_intensity": 20, "raman_active": true, "kinetic_energy": "H 87%", "motion": "bends NH₄ groups"}, {"frequency_cm-1": 1494, "symmetry": "B1 (∥ a)", "relative_intensity": 8, "raman_active": true, "kinetic_energy": "H 87%", "motion": "bends NH₄ groups"}, {"frequency_cm-1": 1497, "symmetry": "A1 (∥ c)", "relative_intensity": 1, "raman_active": true, "kinetic_energy": "H 87%", "motion": "bends NH₄ groups"}, {"frequency_cm-1": 1499, "symmetry": "B2 (∥ b)", "relative_intensity": 0, "raman_active": true, "kinetic_energy": "H 87%", "motion": "bends NH₄ groups"}, {"frequency_cm-1": 1504, "symmetry": "A2", "relative_intensity": null, "raman_active": true, "kinetic_energy": "H 88%", "motion": "bends NH₄ groups"}, {"frequency_cm-1": 1506, "symmetry": "B1 (∥ a)", "relative_intensity": 8, "raman_active": true, "kinetic_energy": "H 87%", "motion": "bends NH₄ groups"}, {"frequency_cm-1": 1518, "symmetry": "A1 (∥ c)", "relative_intensity": 2, "raman_active": true, "kinetic_energy": "H 87%", "motion": "bends NH₄ groups"}, {"frequency_cm-1": 1519, "symmetry": "A2", "relative_intensity": null, "raman_active": true, "kinetic_energy": "H 87%", "motion": "bends NH₄ groups"}, {"frequency_cm-1": 1678, "symmetry": "B2 (∥ b)", "relative_intensity": 0, "raman_active": true, "kinetic_energy": "H 100%", "motion": "bends NH₄ groups"}, {"frequency_cm-1": 1680, "symmetry": "A2", "relative_intensity": null, "raman_active": true, "kinetic_energy": "H 100%", "motion": "bends NH₄ groups"}, {"frequency_cm-1": 1701, "symmetry": "A1 (∥ c)", "relative_intensity": 0, "raman_active": true, "kinetic_energy": "H 100%", "motion": "bends NH₄ groups"}, {"frequency_cm-1": 1709, "symmetry": "B1 (∥ a)", "relative_intensity": 0, "raman_active": true, "kinetic_energy": "H 100%", "motion": "bends NH₄ groups"}, {"frequency_cm-1": 1709, "symmetry": "A1 (∥ c)", "relative_intensity": 0, "raman_active": true, "kinetic_energy": "H 100%", "motion": "bends NH₄ groups"}, {"frequency_cm-1": 1710, "symmetry": "A2", "relative_intensity": null, "raman_active": true, "kinetic_energy": "H 100%", "motion": "bends NH₄ groups"}, {"frequency_cm-1": 1717, "symmetry": "B1 (∥ a)", "relative_intensity": 0, "raman_active": true, "kinetic_energy": "H 100%", "motion": "bends NH₄ groups"}, {"frequency_cm-1": 1725, "symmetry": "B2 (∥ b)", "relative_intensity": 1, "raman_active": true, "kinetic_energy": "H 100%", "motion": "bends NH₄ groups"}, {"frequency_cm-1": 1730, "symmetry": "A1 (∥ c)", "relative_intensity": 1, "raman_active": true, "kinetic_energy": "H 100%", "motion": "bends NH₄ groups"}, {"frequency_cm-1": 1733, "symmetry": "B1 (∥ a)", "relative_intensity": 0, "raman_active": true, "kinetic_energy": "H 100%", "motion": "bends NH₄ groups"}, {"frequency_cm-1": 1735, "symmetry": "A2", "relative_intensity": null, "raman_active": true, "kinetic_energy": "H 100%", "motion": "bends NH₄ groups"}, {"frequency_cm-1": 1743, "symmetry": "B2 (∥ b)", "relative_intensity": 0, "raman_active": true, "kinetic_energy": "H 100%", "motion": "bends NH₄ groups"}, {"frequency_cm-1": 1756, "symmetry": "B2 (∥ b)", "relative_intensity": 0, "raman_active": true, "kinetic_energy": "H 100%", "motion": "bends NH₄ groups"}, {"frequency_cm-1": 1758, "symmetry": "A1 (∥ c)", "relative_intensity": 2, "raman_active": true, "kinetic_energy": "H 100%", "motion": "bends NH₄ groups"}, {"frequency_cm-1": 1759, "symmetry": "A2", "relative_intensity": null, "raman_active": true, "kinetic_energy": "H 100%", "motion": "bends NH₄ groups"}, {"frequency_cm-1": 1760, "symmetry": "B1 (∥ a)", "relative_intensity": 0, "raman_active": true, "kinetic_energy": "H 100%", "motion": "bends NH₄ groups"}, {"frequency_cm-1": 3147, "symmetry": "A1 (∥ c)", "relative_intensity": 42, "raman_active": true, "kinetic_energy": "H 94%", "motion": "stretches N–H"}, {"frequency_cm-1": 3150, "symmetry": "A2", "relative_intensity": null, "raman_active": true, "kinetic_energy": "H 94%", "motion": "stretches N–H"}, {"frequency_cm-1": 3154, "symmetry": "B2 (∥ b)", "relative_intensity": 59, "raman_active": true, "kinetic_energy": "H 94%", "motion": "stretches N–H"}, {"frequency_cm-1": 3168, "symmetry": "B1 (∥ a)", "relative_intensity": 5, "raman_active": true, "kinetic_energy": "H 95%", "motion": "stretches N–H"}, {"frequency_cm-1": 3252, "symmetry": "A1 (∥ c)", "relative_intensity": 6, "raman_active": true, "kinetic_energy": "H 97%", "motion": "stretches N–H"}, {"frequency_cm-1": 3254, "symmetry": "B1 (∥ a)", "relative_intensity": 13, "raman_active": true, "kinetic_energy": "H 97%", "motion": "stretches N–H"}, {"frequency_cm-1": 3254, "symmetry": "B2 (∥ b)", "relative_intensity": 0, "raman_active": true, "kinetic_energy": "H 97%", "motion": "stretches N–H"}, {"frequency_cm-1": 3254, "symmetry": "A2", "relative_intensity": null, "raman_active": true, "kinetic_energy": "H 97%", "motion": "stretches N–H"}, {"frequency_cm-1": 3282, "symmetry": "A1 (∥ c)", "relative_intensity": 100, "raman_active": true, "kinetic_energy": "H 92%", "motion": "stretches N–H antisymmetrically"}, {"frequency_cm-1": 3283, "symmetry": "B2 (∥ b)", "relative_intensity": 49, "raman_active": true, "kinetic_energy": "H 93%", "motion": "stretches N–H"}, {"frequency_cm-1": 3283, "symmetry": "B1 (∥ a)", "relative_intensity": 7, "raman_active": true, "kinetic_energy": "H 92%", "motion": "stretches N–H antisymmetrically"}, {"frequency_cm-1": 3292, "symmetry": "A2", "relative_intensity": null, "raman_active": true, "kinetic_energy": "H 94%", "motion": "stretches N–H"}, {"frequency_cm-1": 3299, "symmetry": "A1 (∥ c)", "relative_intensity": 2, "raman_active": true, "kinetic_energy": "H 95%", "motion": "stretches N–H"}, {"frequency_cm-1": 3301, "symmetry": "B1 (∥ a)", "relative_intensity": 41, "raman_active": true, "kinetic_energy": "H 95%", "motion": "stretches N–H"}, {"frequency_cm-1": 3306, "symmetry": "A2", "relative_intensity": null, "raman_active": true, "kinetic_energy": "H 94%", "motion": "stretches N–H"}, {"frequency_cm-1": 3308, "symmetry": "B2 (∥ b)", "relative_intensity": 0, "raman_active": true, "kinetic_energy": "H 94%", "motion": "stretches N–H"}, {"frequency_cm-1": 3330, "symmetry": "A1 (∥ c)", "relative_intensity": 38, "raman_active": true, "kinetic_energy": "H 93%", "motion": "stretches N–H antisymmetrically"}, {"frequency_cm-1": 3332, "symmetry": "B1 (∥ a)", "relative_intensity": 34, "raman_active": true, "kinetic_energy": "H 93%", "motion": "stretches N–H antisymmetrically"}, {"frequency_cm-1": 3336, "symmetry": "A2", "relative_intensity": null, "raman_active": true, "kinetic_energy": "H 92%", "motion": "stretches N–H antisymmetrically"}, {"frequency_cm-1": 3337, "symmetry": "B2 (∥ b)", "relative_intensity": 0, "raman_active": true, "kinetic_energy": "H 92%", "motion": "stretches N–H antisymmetrically"}, {"frequency_cm-1": 3357, "symmetry": "A1 (∥ c)", "relative_intensity": 24, "raman_active": true, "kinetic_energy": "H 93%", "motion": "stretches N–H antisymmetrically"}, {"frequency_cm-1": 3360, "symmetry": "B2 (∥ b)", "relative_intensity": 14, "raman_active": true, "kinetic_energy": "H 93%", "motion": "stretches N–H"}, {"frequency_cm-1": 3361, "symmetry": "A2", "relative_intensity": null, "raman_active": true, "kinetic_energy": "H 94%", "motion": "stretches N–H"}, {"frequency_cm-1": 3363, "symmetry": "B1 (∥ a)", "relative_intensity": 0, "raman_active": true, "kinetic_energy": "H 93%", "motion": "stretches N–H antisymmetrically"}, {"frequency_cm-1": 3392, "symmetry": "A1 (∥ c)", "relative_intensity": 9, "raman_active": true, "kinetic_energy": "H 92%", "motion": "stretches N–H antisymmetrically"}, {"frequency_cm-1": 3397, "symmetry": "A2", "relative_intensity": null, "raman_active": true, "kinetic_energy": "H 92%", "motion": "stretches N–H antisymmetrically"}, {"frequency_cm-1": 3400, "symmetry": "B1 (∥ a)", "relative_intensity": 77, "raman_active": true, "kinetic_energy": "H 92%", "motion": "stretches N–H antisymmetrically"}, {"frequency_cm-1": 3401, "symmetry": "B2 (∥ b)", "relative_intensity": 15, "raman_active": true, "kinetic_energy": "H 92%", "motion": "stretches N–H antisymmetrically"}, {"frequency_cm-1": 3441, "symmetry": "B2 (∥ b)", "relative_intensity": 54, "raman_active": true, "kinetic_energy": "H 92%", "motion": "stretches N–H antisymmetrically"}, {"frequency_cm-1": 3444, "symmetry": "B1 (∥ a)", "relative_intensity": 0, "raman_active": true, "kinetic_energy": "H 92%", "motion": "stretches N–H antisymmetrically"}, {"frequency_cm-1": 3444, "symmetry": "A1 (∥ c)", "relative_intensity": 7, "raman_active": true, "kinetic_energy": "H 92%", "motion": "stretches N–H antisymmetrically"}, {"frequency_cm-1": 3456, "symmetry": "A2", "relative_intensity": null, "raman_active": true, "kinetic_energy": "H 92%", "motion": "stretches N–H antisymmetrically"}]}, "ground_state": {"method": "r²SCAN+U+rVV10", "program": "dft", "energy_above_hull_meV_per_atom": 8, "magnetic_order": "ferromagnetic", "kind_of_order_is_decided_in_this_method": false}, "notes_on_the_results": {"notes": ["The Born charges, as means over directions and each element's atoms, are −0.66 for N, 0.51 for H, 3.56 for V, −1.47 for O and −1.20 for F. A line's dipole needn't follow from the mean Born charges, since their principal values run from 0.23 to 1.16 for H, from −2.65 to −0.79 for O and from −2.38 to −0.63 for F.", "The lowest vibration at Γ, at 15 cm⁻¹, is too near zero to tell whether the crystal would distort.", "The remaining notes are on the crystal's structure and ground state.", "The magnetic order is undecided, since the lowest states are too close to rank with confidence."]}, "run_times": {"this_property": ["r²SCAN+U+rVV10 finite-difference Γ-point phonons with their ground state (64 atoms, 36 k-points, spin-polarised): 48 min on 16 vCPUs (Intel Xeon).", "r²SCAN+U+rVV10 single point with Berry-phase polarisation, 97 runs (64 atoms, 60 k-points, spin-polarised): 52 s to 4.1 min each on 16 vCPUs (Intel Xeon), summing to 2.3 h.", "HSE06 single point (64 atoms, 12 k-points, spin-polarised): 5.2 min on 16 vCPUs (Intel Xeon).", "HSE06 DFPT permittivity and Born charges with their ground state (64 atoms, 12 k-points, further k-points of its own for the field's response, spin-polarised): 13 min on 32 vCPUs (Intel Xeon).", "Together these used 58 vCPU-hours."]}}